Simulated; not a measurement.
{"formula": "K3YSb2Se6", "space_group": "C2/m", "property": "orbital make-up of the electronic states", "method": {"name": "r²SCAN+rVV10, with Löwdin's projections of the states", "program": "our DFT code", "known_error": "In our tests on 61 crystals, our DFT code and VASP agreed within 0.05 eV on a centre and 1 point on a share nine times in ten, but another choice of orbitals often changes a share by 10 to 60% of itself, and typically moves a centre by 0.1 eV, or by 0.3 for an early metal's d and 0.7 for a metal's p."}, "notes": ["Our DFT code projects the states on free atoms' orbitals, made orthogonal by Löwdin's method, and our own script averages over energy, so counts and shares are approximate.", "A shell's centre is the mean energy of the middle 80% of its filled states, over all its element's atoms, and its marks are the means around their 10% and 90% points. Its count includes its share of the bonds, so a formally empty shell has one too.", "Energies are from the valence-band top, and states are counted down to −17 eV. A shell may have gaps between its marks, so its centre is a mean and needn't be a level. Weight in a distant band can pull a mark far out, and the centre too.", "The shares of the highest filled and the lowest empty state are means over any states that are degenerate with them. Those within 0.3 eV can differ, since a flatter band nearby can outweigh that state.", "The rest of the states lies in shells that aren't named, such as most elements' outer s, or in no orbital, as between the atoms. Most metals' empty p shells aren't projected on, so their neighbours' counts and shares take in part of that weight.", "The d shell of Y is wide enough to take in part of the neighbours' states, so its weight in the filled states can be too high.", "These states are calculated without spin–orbit coupling, which would split Sb 5p and Se 4p.", "The remaining notes are on the crystal's structure and ground state.", "The gap in r²SCAN+rVV10 is typically 20 to 30% too narrow, by our tests."], "values": {"filled_shells": {"K 3p": {"electrons_per_atom": 6.0, "centre_eV": -13.71, "lower_mark_eV": -13.9, "upper_mark_eV": -13.4}, "Y 4d": {"electrons_per_atom": 1.7, "centre_eV": null, "lower_mark_eV": null, "upper_mark_eV": -0.6}, "Sb 5s": {"electrons_per_atom": 2.0, "centre_eV": -7.86, "lower_mark_eV": -11.9, "upper_mark_eV": -0.4}, "Sb 5p": {"electrons_per_atom": 2.3, "centre_eV": null, "lower_mark_eV": null, "upper_mark_eV": -2.5}, "Se 4p": {"electrons_per_atom": 4.8, "centre_eV": -2.06, "lower_mark_eV": -4.1, "upper_mark_eV": -0.8}}, "shares_within_0.3_eV_of_the_valence_band_top_percent": {"Se 4p": 75, "Sb 5s": 18, "Y 4d": 3, "Sb 5p": 1, "the rest": 3}, "shares_within_0.3_eV_of_the_conduction_band_bottom_percent": {"Sb 5p": 56, "Se 4p": 22, "Y 4d": 1, "the rest": 21}, "shares_of_the_highest_filled_state_percent": {"Se 4p": 79, "Sb 5s": 18, "the rest": 3}, "shares_of_the_lowest_empty_state_percent": {"Sb 5p": 55, "Se 4p": 20, "the rest": 26}}, "structure": {"cell": {"a": 7.261, "b": 12.578, "c": 7.935, "beta": 107.77}, "sites": [["K", "2a", 0, 0, 0], ["K", "4g", 0, 0.3316, 0], ["Y", "2d", 0, 0.5, 0.5], ["Sb", "4h", 0, 0.1666, 0.5], ["Se", "4i", 0.2379, 0, 0.7091], ["Se", "8j", 0.2355, 0.334, 0.7085]], "relaxed_in": "r²SCAN+rVV10", "starting_structure": "a calculated one from the Alexandria database"}, "ground_state": {"method": "r²SCAN+rVV10", "program": "our DFT code", "energy_above_hull_meV_per_atom": 15, "magnetic_order": "none"}, "notes_on_the_results": {"notes": ["Part of Y 4d lies far down, among the s bands, which pull its lower mark down to −11.8 eV, and can pull its centre too, which comes out at −3.10 eV, so neither is given as a value.", "Part of Sb 5p lies far down, among the s bands, which pull its lower mark down to −10.3 eV, and can pull its centre too, which comes out at −3.99 eV, so neither is given as a value.", "The highest energy at which K 3p holds most of the states is −13.57 eV, and the next band begins 0.05 eV above that."]}, "run_times": {"this_property": ["Our DFT code, r²SCAN+rVV10 single point with density of states (12 atoms, 4×4×4 k-mesh, 648-point k-mesh for the density of states): 59 s on 16 vCPUs (Intel Xeon)."]}}